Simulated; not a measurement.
{"formula": "BaTb2O4", "space_group": "Pnma", "property": "orbital make-up of the electronic states", "method": {"name": "r²SCAN, with Löwdin's projections of the states", "program": "our DFT code", "known_error": "In our tests on 61 crystals, our DFT code and VASP agreed within 0.05 eV on a centre and 1 point on a share nine times in ten, but another choice of orbitals often changes a share by 10 to 60% of itself, and typically moves a centre by 0.1 eV, or by 0.3 for an early metal's d and 0.7 for a metal's p."}, "notes": ["Our DFT code projects the states on free atoms' orbitals, made orthogonal by Löwdin's method, and our own script averages over energy, so counts and shares are approximate.", "A shell's centre is the mean energy of the middle 80% of its filled states, over all its element's atoms, and its marks are the means around their 10% and 90% points. Its count includes its share of the bonds, so a formally empty shell has one too.", "What a shell has below the lowest energy that is counted, as in the 2s bands of N, O and F, is left out, so its count can be short.", "Energies are from the valence-band top, and states are counted down to −12 eV, or −17 for Ba 5p. A shell may have gaps between its marks, so its centre is a mean and needn't be a level. Weight in a distant band can pull a mark far out, and the centre too.", "The shares of the highest filled and the lowest empty state are means over any states that are degenerate with them. Those within 0.3 eV can differ, since a flatter band nearby can outweigh that state.", "The rest of the states lies in shells that aren't named, such as most elements' outer s, or in no orbital, as between the atoms. Most metals' empty p shells aren't projected on, so their neighbours' counts and shares take in part of that weight.", "The empty d shell of Ba is projected on for the shares, and not for the counts.", "The d shells of Ba and Tb are wide enough to take in part of the neighbours' states, so their weight in the filled states can be too high.", "These states are calculated without spin–orbit coupling, which would split Ba 5p.", "The remaining notes are on the crystal's structure and ground state.", "Tb is calculated as trivalent, with its 4f electrons held in the core, so their moment and levels are left out. Its PAW file is pslibrary's, regenerated with an added f projector that was set by agreement with VASP.", "Tb's filled 4f level can really lie above the anions' bands, and narrow the gap greatly.", "The gap in r²SCAN is usually too narrow, unless a real 4f level lies inside it."], "caution": "The crystal's structure or ground state is in some doubt; see the notes after the results.", "values": {"filled_shells": {"Ba 5p": {"electrons_per_atom": 5.9, "centre_eV": -10.68, "lower_mark_eV": -11.2, "upper_mark_eV": -9.4}, "Tb 5d": {"electrons_per_atom": 1.3, "centre_eV": -1.89, "lower_mark_eV": -3.0, "upper_mark_eV": -0.9}, "O 2p": {"electrons_per_atom": 5.0, "centre_eV": -1.29, "lower_mark_eV": -2.4, "upper_mark_eV": -0.4}}, "shares_within_0.3_eV_of_the_valence_band_top_percent": {"O 2p": 94, "Tb 5d": 2, "Ba 5d": 1, "the rest": 3}, "shares_within_0.3_eV_of_the_conduction_band_bottom_percent": {"Ba 5d": 55, "Tb 5d": 34, "O 2p": 6, "the rest": 4}, "shares_of_the_highest_filled_state_percent": {"O 2p": 96, "Tb 5d": 1, "the rest": 3}, "shares_of_the_lowest_empty_state_percent": {"Ba 5d": 55, "Tb 5d": 35, "O 2p": 6, "the rest": 4}}, "structure": {"cell": {"a": 10.44, "b": 3.476, "c": 12.169}, "sites": [["Ba", "4c", 0.2473, 0.25, 0.1487], ["Tb", "4c", 0.0749, 0.25, 0.3889], ["Tb", "4c", 0.0775, 0.25, 0.8904], ["O", "4c", 0.0706, 0.25, 0.5747], ["O", "4c", 0.29, 0.25, 0.8391], ["O", "4c", 0.3831, 0.25, 0.5183], ["O", "4c", 0.482, 0.25, 0.2827]], "relaxed_in": "r²SCAN", "starting_structure": "a calculated one from the Materials Project"}, "ground_state": {"method": "r²SCAN", "program": "our DFT code", "energy_above_hull_meV_per_atom": 0, "magnetic_order_without_4f_moments": "none"}, "notes_on_the_results": {"notes": ["The highest energy at which Ba 5p holds most of the states is −9.95 eV, and the next band begins 7.00 eV above that.", "The remaining notes are on the crystal's structure and ground state.", "Learned potentials relaxed some other structures of this formula and put them higher, and DFT didn't calculate them, so one may still be lower."]}, "run_times": {"this_property": ["Our DFT code, r²SCAN single point with density of states, 2 runs (28 atoms, 63 k-points, 480-point k-mesh for the density of states): 67 to 72 s each on 16 vCPUs (AMD EPYC).", "Of these, the runs added for the analysis of the shells (methods run: r²SCAN) used 19 vCPU-minutes.", "Of these, the runs added for the analysis of the band edges (methods run: r²SCAN) used 18 vCPU-minutes.", "A calculation may also rest on runs that weren't added for it."]}}